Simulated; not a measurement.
{"formula": "ZnO", "space_group": "F-43m", "property": "point defect", "of": {"defect": "Li on Zn's site"}, "method": {"name": "DD-RSH-CAM supercell at one k-point, with the atoms held where r²SCAN left them after a search in PBEsol, and corrected for its size", "program": "VASP 6.6.1, with our DFT code for the band gap and the permittivities, and pydefect 0.10.1 for the correction", "known_error": "Four deep acceptors' levels were 0.4 to 1.2 eV deeper than measured."}, "notes": ["Charges from +1 to −1 were calculated, in a supercell of 54 atoms whose images lie 9.7 Å apart. There, at one mean-value k-point, away from Γ, VASP relaxed seven defect structures with PBEsol, and then, with r²SCAN, the best at each charge that the defect held. A relaxation stops, often at its first step in the second functional, once it is predicted to gain under 4 meV more in the first or 8 meV in the second, and that gain is counted. One that runs out of steps may have up to 50 meV left. The size correction (after Kumagai and Oba) uses a static permittivity of 9.3.", "This Li has no valence electron left to give once the defect's charge is −1, so at +1 the further holes are on the host's atoms, some of which may have formed a new bond. Only the nearest neighbours are listed, so longer bonds may be left out.", "In our tests on nine oxides of Zn, Cd or main-group metals, DD-RSH-CAM's gap was always wider than the measured one, by 0.7 eV on average. So this gap may be too wide, and levels may lie nearer one edge or both than is given.", "The remaining notes are on the crystal's structure and ground state.", "A real form can lie above another if it is made at high pressure or temperature. DFT can also misrank two forms, as r²SCAN puts rutile above anatase, and hcp Co above bcc.", "The gap of an oxide of Zn, Cd, In or tetravalent Sn in r²SCAN is often half the real one."], "caution": "Some of these results are doubtful; see the notes after them.", "structure": {"cell": {"a": 4.553}, "sites": [["Zn", "4a", 0, 0, 0], ["O", "4c", 0.25, 0.25, 0.25]], "relaxed_in": "r²SCAN", "starting_structure": "a calculated one from the Materials Project"}, "values": {"host_band_gap_eV": 3.73, "stable_charges": [1, 0, -1], "further_charges_may_be_stable": true, "transition_levels": [{"charges": "+1/0", "above_valence_band_eV": 0.71, "below_conduction_band_eV": 3.02}, {"charges": "0/-1", "above_valence_band_eV": 1.27, "below_conduction_band_eV": 2.46}]}, "measured": ["Measured on ZnO (P63mc): defect level above the valence band 700 meV (for Li, deep acceptor, from zero-phonon energy derived with Huang-Rhys factor, photoluminescence).", "Measured on ZnO (P63mc): defect level above the valence band 800 meV (for Li, deep acceptor).", "Measured on ZnO (P63mc): defect level above the valence band 800 meV (for Li, deep acceptor, Zn site).", "Measured on ZnO (P63mc): defect level above the valence band 300 meV, or 0.3 eV (for Li, acceptor, Zn site).", "Measured on ZnO (P63mc): defect level above the valence band 300 meV (for Li, acceptor, Zn site).", "Measured on ZnO (P63mc): defect level above the valence band 0.85 eV (for Li, acceptor, deeper of two states, EPR)."], "ground_state": {"method": "r²SCAN", "program": "our DFT code", "energy_above_hull_meV_per_atom": 9, "magnetic_order": "none"}, "notes_on_the_results": {"notes": ["VASP then ran DD-RSH-CAM on three of the defect's structures and on the perfect cell, with the atoms held. Those are the states that were stable in r²SCAN or might become so, and the hybrid hasn't tested any other charge. The valence-band top is the perfect cell's highest level, moved by r²SCAN's step from its k-point to the true top, and the gap of 3.7 eV is DD-RSH-CAM's by our DFT code. DD-RSH-CAM's share of exact exchange falls from 100% at short range to 22% at long range, which is the inverse of the crystal's electronic permittivity, and is half way between at 0.3 Å.", "As the Fermi level rises through the gap, the defect's charge goes from +1 to 0, then −1. (+1/0) lies 0.71 eV above the valence-band top and 3.02 eV below the conduction-band bottom. (0/−1) lies 1.27 eV above the valence-band top and 2.46 eV below the conduction-band bottom.", "Counting from the valence-band top, the study from r²SCAN's energies, in HSE06's gap of 2.4 eV, has (0/−1) at 0.13 eV. That puts (0/−1) 2.27 eV below HSE06's conduction-band bottom. That study's energy at a charge of 0 isn't plain r²SCAN's, whose self-interaction tends to spread a carrier. The trapped hole's energy is taken from its orbital, as calculated in the same structure without that carrier.", "At a charge of −1, it has 4 O at 1.94 to 1.97 Å, where Zn had 4 O at 1.97 Å. At a charge of 0, with one unpaired electron and 85% of the atoms' spin on one O, it has 4 O at 1.86 to 2.23 Å, where Zn had 4 O at 1.97 Å, and lies 0.3 Å off the site. At a charge of +1, it has 4 O at 1.88 to 1.95 Å, where Zn had 4 O at 1.97 Å, and lies 0.4 Å off the site, and 2 O atoms have moved 0.8 to 0.9 Å off their sites.", "At a charge of +1, DD-RSH-CAM leaves a force of 1.5 eV/Å, net of any in the perfect cell, on an atom, so that state might gain up to some tenths of an eV by relaxing.", "No starting structure put a second hole into the first one's distortion, so a state with two may lie lower than any here, which would deepen its level or add one.", "The remaining notes are on the crystal's structure and ground state.", "The crystal lies 9 meV per atom above another structure of this formula, a measured one (COD 2300450) in space group P6_3mc."]}, "run_times": {"this_property": ["Our DFT code, r²SCAN DFPT permittivity and Born charges with their ground state (2 atoms, 10×10×10 k-mesh, further k-points of its own for the field's response): 15 s on 4 vCPUs (Intel Xeon Platinum 8488C).", "Our DFT code, RPA@r²SCAN dielectric matrix at one q-point with its ground state (2 atoms, 16 k-points, 212 empty bands, 150 eV screening cutoff): 2 s on 4 vCPUs (AMD EPYC).", "Our DFT code, DD-RSH-CAM single point (2 atoms, 9×9×9 k-mesh): 8 s on 16 vCPUs (AMD EPYC).", "Our DFT code, r²SCAN single point (2 atoms, 7×7×7 k-mesh): 4 s on 4 vCPUs (AMD EPYC).", "Our DFT code, HSE06 single point (2 atoms, 9×9×9 k-mesh): 6 s on 16 vCPUs (AMD EPYC).", "Our DFT code, r²SCAN single point with band energies (2 atoms, 9×9×9 k-mesh, bands at 4 k-points): 6 s on 4 vCPUs (Intel Xeon).", "Our DFT code, r²SCAN DFPT Γ-point phonons, permittivity and Born charges with their ground state (2 atoms, 10×10×10 k-mesh, further k-points of its own for the field's response): 13 s on 4 vCPUs (AMD EPYC).", "pydefect, finite-size charge corrections, 11 runs: 2 to 3 s each on 4 vCPUs (AMD EPYC), summing to 23 s.", "Its runs, timed or not, include those on the perfect crystal, and the semilocal search for the defect's structures."]}}